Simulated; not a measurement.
{"step": "dmap* + N2H4* → Hdmap* + NH2NH*", "abbreviations": {"Hdmap": "1-dimethylamino-2-propanol, C5H13NO", "dmap": "1-dimethylamino-2-propoxide, C5H12NO"}, "face": "Ni(111)", "about": "Part of a network of reactions for the thermal atomic layer deposition of Ni on itself. The slab was cut from the crystal at rev-vdW-DF2's lattice (a = 3.497 Å), and is 6.1 Å thick, with its lowest 50% of atoms held. It's a magnet in rev-vdW-DF2, with up to 0.7 μB on an atom, and the learned potentials that proposed its structures take no spin. In rev-vdW-DF2's tests of this slab with Cl, CO and an adatom, a finer k-mesh than the energies' moved an energy of adsorption by up to 0.01 eV (0.8%), a wider cell (where the site was the same) by 0.007 eV (0.4%), and more held layers by 0.01 eV (0.6%), where the percentages are of those energies' mean size. r²SCAN+rVV10 makes the clean slab a stronger magnet than rev-vdW-DF2 does (0.81 μB an atom against 0.65), and can stand apart on it: counted from CH₄ and H₂, it puts a C atom 0.48 eV higher, against at most 0.13 on the pure metals without spin.", "method": "Plane-wave PAW DFT in our DFT code. rev-vdW-DF2 made the structures and vibrations, from starts that learned potentials proposed, and r²SCAN+rVV10, optB88-vdW and RPBE are single points on those structures. optB88-vdW is close kin to rev-vdW-DF2, so their agreement shows little, and RPBE has no dispersion, so it binds large fragments too weakly. A star marks what is adsorbed. Each fragment is alone in its cell on a clean face, where a film that grows is crowded and rough. Energies are electronic, with no zero-point energy unless they say so. The slab is Ni64, with its lowest 32 atoms held, in a cell of 0.85 nm² by 25 Å, with a dipole correction. Its k-mesh is 2×2 shifted for structures and 3×3 shifted for energies, which are extrapolated from a Gaussian smearing of 0.2 eV. Each energy had a search for lower electronic states. rev-vdW-DF2's also tested for a magnet, and the other methods have spin only where it found one. Wavenumbers are with the slab held still, so by the reduced mass the stretch of a bond to one of its atoms is too low, by up to about half where that atom is much the lighter. Reactants and products are each at their lowest found, and apart, from runs that aren't among those timed here. Atoms count as bonded within 1.22 times the sum of their covalent radii plus 0.1 Å, and hollows of different stacking aren't told apart.", "search": "The learned potential PET-MAD began 18 scans and 40 guesses with the bonds half made, and refined the lowest, which it also tried at 24 other places. Another learned potential climbed from 32 copies of the lowest tops. DFT tried 2 of the lowest paths, and a lower one may exist. Moves between sites and conformers are taken to be faster than the step. One calculator jumped between all these structures, which is the likely cause of any warning on its trajectory's energy.", "known_errors": ["Against 15 barriers of small molecules on Ru, Rh, Ir and NiAl, derived from measurements (three are those of functionals that match molecular beams, one of them RPBE), the mean absolute error was 0.41 eV (46% of the mean size) in rev-vdW-DF2, 0.50 (55%) in r²SCAN+rVV10, 0.35 (39%) in optB88-vdW and 0.16 (18%) in RPBE. On average rev-vdW-DF2 put the 7 from the gas 0.56 eV (77%) too low, the 5 splittings on the surface 0.29 eV (31%) too low and the 3 recombinations 0.28 eV (22%) too high. In rev-vdW-DF2, 29 differences between them of over 0.2 eV (0.87 on average) were 58% off, and 86% had the right sign. So rev-vdW-DF2 missed our pass mark (0.2 eV and 25%, with differences under 50% off and 85% right in sign). RPBE met it. Trends between faces are barely tested. No measured case had a halogen, a precursor or a large ligand, or was on Mo or a silicide.", "A random 162 steps were searched again on PET-MAD alone, about three times as hard and from another seed. In rev-vdW-DF2 its top was over 0.1 eV lower (about 14% of a typical barrier) in 24, and that much higher in 11. Only 10 of the lower ones were converged saddles that lead to the products, and those were at most 0.5 eV lower.", "As a test of the program alone, VASP made r²SCAN+rVV10 single points on the same structures for 1099 steps of smaller fragments without spin. Its barriers differed from our DFT code's by a mean 0.004 eV (0.6% of their mean size), and by at most 0.03."], "outcome": "The top is a saddle that was converged on DFT's forces, with a negative curvature along its mode. DFT relaxations from its two sides gave the structures before and after it. Those could stop at 0.05 eV/Å, so either may be a shelf and no true minimum. It's the highest point of a path of several stages, not all of which DFT followed.", "top_above_the_reactants_eV": {"rev-vdW-DF2": 0.78, "r²SCAN+rVV10": 0.99, "optB88-vdW": 0.75, "RPBE": 0.74, "range": "0.25 eV, 31% of their mean size (0.24 eV without RPBE)"}, "reaction_energy_eV": {"rev-vdW-DF2": 0.33, "r²SCAN+rVV10": 0.6, "optB88-vdW": 0.34, "RPBE": 0.07, "range": "0.53 eV, 158% of their mean size (0.27 eV without RPBE)", "signs": "agree"}, "rates": {"about": "By transition-state theory, at kT/h over the highest in free energy of the top and the two sides, with no tunnelling, diffusion or count of equivalent paths. Where two fragments meet, a constant is per site, and is to be multiplied by both coverages. The adsorbate's atoms vibrate harmonically on a rigid slab, with imaginary modes and those under 50 cm⁻¹ raised to that, which understates the entropy of what is loosely bound.", "°C": [200, 300, 400], "forward": {"rev-vdW-DF2_zero_point_change_to_the_top_eV": -0.16, "rev-vdW-DF2_prefactor_over_the_top_at_300_°C_per_s": "6.4e+12", "log10_rate_constant_per_s": {"rev-vdW-DF2": [6.2, 7.4, 8.2], "r²SCAN+rVV10": [4.0, 5.5, 6.7], "optB88-vdW": [6.4, 7.6, 8.4], "RPBE": [6.6, 7.8, 8.5], "range": [2.6, 2.3, 1.8], "range_without_RPBE": [2.4, 2.1, 1.7]}}, "backward": {"rev-vdW-DF2_zero_point_change_to_the_top_eV": -0.1, "rev-vdW-DF2_prefactor_over_the_top_at_300_°C_per_s": "1.7e+12", "log10_rate_constant_per_s": {"rev-vdW-DF2": [8.5, 9.2, 9.6], "r²SCAN+rVV10": [9.2, 9.8, 10.1], "optB88-vdW": [8.9, 9.5, 9.9], "RPBE": [6.3, 7.3, 8.1], "range": [2.9, 2.5, 2.0], "range_without_RPBE": [0.7, 0.6, 0.5]}}}, "in_rev-vdW-DF2": {"apart": {"dmap*": "O to 3 Ni; N to 1 Ni", "N2H4*": "N to 1 Ni (×2)", "Hdmap*": "N to 1 Ni", "NH2NH*": "N to 2 Ni; N to 1 Ni"}, "along_the_path": {"before": {"eV_against_the_top_on_the_structures_mesh": -0.08, "parting_N20–H22_Å": 1.08, "forming_O7–H22_Å": 1.53, "bonded": "O to 1 Ni; N to 1 Ni (×3)"}, "top": {"eV_against_the_top_on_the_structures_mesh": 0.0, "parting_N20–H22_Å": 1.35, "forming_O7–H22_Å": 1.15, "bonded": "O to 1 Ni; N to 1 Ni (×3)"}, "after": {"eV_against_the_top_on_the_structures_mesh": -0.01, "parting_N20–H22_Å": 1.5, "forming_O7–H22_Å": 1.06, "bonded": "O to 1 Ni; N to 1 Ni (×3)"}}, "at_the_top": {"bonds_to_the_slab_Å": {"O7–Ni(s)": [1.97], "N11–Ni(s)": [2.24], "N20–Ni(s)": [1.95], "N23–Ni(s)": [2.0]}, "own_bonds_Å": {"C1–C5": 1.53, "C5–O7": 1.42, "C5–C8": 1.53, "C8–N11": 1.49, "N11–C12": 1.48, "N11–C16": 1.48, "O7–H22": 1.15, "N20–H22": 1.35, "N20–N23": 1.47}, "bader_charge_e": -0.37, "bader_charges_e": {"C1": 0.01, "C5": 0.54, "O7": -1.12, "C8": 0.28, "N11": -0.91, "C12": 0.3, "C16": 0.29, "N20": -0.74, "N23": -0.68}, "work_function_eV": {"clean": 5.33, "with_it": 3.11}, "d_band_centre_of_the_bonded_atoms_when_clean_eV": -1.46, "moment_of_the_cell_μB": {"clean": 41.45, "with_it": 41.07}, "largest_move_of_a_slab_atom_Å": 0.25, "wavenumbers_cm-1": "364i 66 69 84 105 128 148 183 193 197 210 228 284 292 326 336 347 357 423 431 440 469 476 533 630 756 812 848 892 905 956 990 1000 1049 1059 1067 1078 1114 1129 1147 1169 1215 1257 1287 1302 1337 1345 1353 1365 1370 1393 1398 1411 1416 1425 1429 1433 1435 1537 1544 2834 2842 2850 2861 2881 2907 2935 2965 2979 2979 3009 3039 3280 3340 3372", "structure_Å": "C1 0.00 0.00 3.52; H2 0.57 0.41 2.67; H3 0.64 0.03 4.42; H4 -0.88 0.64 3.69; C5 -0.45 -1.42 3.20; H6 -1.07 -1.80 4.04; O7 -1.27 -1.45 2.05; C8 0.77 -2.33 3.05; H9 1.52 -1.85 2.39; H10 1.22 -2.45 4.06; N11 0.51 -3.68 2.48; C12 -0.68 -4.32 3.09; H13 -1.58 -3.76 2.81; H14 -0.78 -5.34 2.69; H15 -0.58 -4.36 4.19; C16 1.67 -4.52 2.81; H17 2.58 -4.09 2.37; H18 1.79 -4.60 3.91; H19 1.54 -5.53 2.39; N20 -3.72 -1.72 1.96; H21 -4.33 -1.03 2.41; H22 -2.40 -1.61 2.20; N23 -4.38 -3.03 2.03; H24 -3.78 -3.69 2.54; H25 -5.28 -2.95 2.53; Ni(s) -0.91 -1.39 0.12; Ni(s) 0.33 -3.58 0.25; Ni(s) -3.48 -1.37 0.06; Ni(s) -4.65 -3.56 0.12"}}, "run_times": ["a search for a fragment's poses with the learned potential PET-MAD (83 atoms): 732 s on 16 vCPUs (AMD EPYC).", "a search for a step's saddles with the learned potential PET-MAD (89 atoms): 1,531 s on 16 vCPUs (AMD EPYC).", "rev-vdW-DF2 search for a saddle and its ends in our DFT code, with the learned potential PET-MAD choosing the steps (89 atoms): 2,965 s on 16 vCPUs (AMD EPYC).", "rev-vdW-DF2 relaxation of a slab in our DFT code (64 atoms): 78 s on 16 vCPUs (AMD EPYC).", "rev-vdW-DF2 single point on a slab in our DFT code, with a search for lower electronic states, 3 runs (64 to 89 atoms): 123 to 238 s each on 16 vCPUs (AMD EPYC).", "r²SCAN+rVV10 single point on a slab in our DFT code, with a search for lower electronic states, 2 runs (64 to 89 atoms): 859 to 1,177 s each on 16 vCPUs (AMD EPYC).", "optB88-vdW single point on a slab in our DFT code, with a search for lower electronic states, 2 runs (64 to 89 atoms): 463 to 1,490 s each on 16 vCPUs (Intel Xeon).", "RPBE single point on a slab in our DFT code, with a search for lower electronic states, 2 runs (64 to 89 atoms): 175 to 187 s each on 16 vCPUs (Intel Xeon).", "searches for saddles and their ends with a learned potential, and not DFT (89 atoms): 21 s on one shared H100.", "rev-vdW-DF2 force constants of an adsorbate by finite differences in our DFT code, 5 runs (89 atoms): 783 to 1,987 s each on 16 vCPUs (AMD EPYC, Intel Xeon)."]}